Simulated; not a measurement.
{"series": "Loss of NH2 from Ti(NH2)3Z as a radical, in the gas", "what_changes": "the ligand Z, which stays", "about": "These values are gathered from the members' own records, and the series may have further members that aren't given here. A pair of members is compared in the methods that have both. The methods disagree on it if two put it in opposite orders, each by more than any stated margin, and it's otherwise too close to tell if one is within that margin. Signs are counted likewise. A percentage is null where the mean size is within the margin. Agreement between methods doesn't show that they're right.", "quantities": [{"quantity": "the reaction's enthalpy at 298 K, in kJ/mol", "methods_and_checks": ["Single points, in Gaussian bases, on PBE0-D3(BJ) structures, with shared vibrational and spin–orbit terms. CCSD(T) is in a triple-zeta basis, with MP2's correction to quadruple zeta. A member may never have been made. The check that follows covers only the members that are marked as within it. On 30 measured transition metals' bond enthalpies (nearly all to F, Cl or methyl, and none of them to Zr or Hf), ωB97M-V is off by a mean of 18 kJ/mol (4.8%), and passes the marks that were set beforehand."], "members": [{"member": "TiCp(NH2)3 (Z = Cp)", "note": "ωB97M-V's reaction energy is 27 kJ/mol below CCSD(T)'s 338 (both electronic), so the main value is unsure.", "ωB97M-V": 296.2, "PBE0-D3(BJ)": 300.2, "r²SCAN-D4": 319.3, "ωB97M(2)": 321.8, "CCSD(T)": 322.9}, {"member": "Ti(MeCp)(NH2)3 (Z = MeCp, methylcyclopentadienyl)", "note": "ωB97M-V's reaction energy is 26 kJ/mol below CCSD(T)'s 339 (both electronic), so the main value is unsure.", "ωB97M-V": 298.3, "PBE0-D3(BJ)": 301.9, "r²SCAN-D4": 320.2, "ωB97M(2)": 323.4, "CCSD(T)": 323.9}, {"member": "Ti(C5Me5)(NH2)3 (Z = C5Me5, pentamethylcyclopentadienyl)", "ωB97M-V": 309.8, "PBE0-D3(BJ)": 311.1, "r²SCAN-D4": 328.3, "ωB97M(2)": 334.3, "CCSD(T)": 333.2}, {"member": "TiCl(NH2)3 (Z = Cl)", "ωB97M-V": 336.1, "PBE0-D3(BJ)": 339.0, "r²SCAN-D4": 355.0, "ωB97M(2)": 355.0, "CCSD(T)": 358.0}, {"member": "Ti(NH2)4 (Z = NH2, amido)", "ωB97M-V": 345.2, "PBE0-D3(BJ)": 344.7, "r²SCAN-D4": 357.3, "ωB97M(2)": 360.5, "CCSD(T)": 364.4}, {"member": "Ti(NH2)3(NMe2) (Z = NMe2, dimethylamido)", "ωB97M-V": 350.3, "PBE0-D3(BJ)": 349.1, "r²SCAN-D4": 360.9, "ωB97M(2)": 367.4, "CCSD(T)": 370.8}], "agreement": {"margin": 4.0, "all methods": {"on_each_member's_sign": {"agree": 6, "disagree": 0}, "on_each_pair's_order": {"agree": 12, "disagree": 0, "too_close_to_tell": 3}}, "PBE0-D3(BJ) against ωB97M-V": {"on_each_member's_sign": {"agree": 6, "disagree": 0}, "on_each_pair's_order": {"agree": 14, "disagree": 0, "too_close_to_tell": 1}, "mean_difference": 1.68, "mean_absolute_difference_as_percent_of_the_mean_size": 0.7, "mean_absolute_difference_in_changes_between_members_as_percent_of_their_mean_size": 9.1}, "r²SCAN-D4 against ωB97M-V": {"on_each_member's_sign": {"agree": 6, "disagree": 0}, "on_each_pair's_order": {"agree": 12, "disagree": 0, "too_close_to_tell": 3}, "mean_difference": 17.5, "mean_absolute_difference_as_percent_of_the_mean_size": 5.4, "mean_absolute_difference_in_changes_between_members_as_percent_of_their_mean_size": 21.1}, "ωB97M(2) against ωB97M-V": {"on_each_member's_sign": {"agree": 6, "disagree": 0}, "on_each_pair's_order": {"agree": 14, "disagree": 0, "too_close_to_tell": 1}, "mean_difference": 21.1, "mean_absolute_difference_as_percent_of_the_mean_size": 6.5, "mean_absolute_difference_in_changes_between_members_as_percent_of_their_mean_size": 18.5}, "CCSD(T) against ωB97M-V": {"on_each_member's_sign": {"agree": 6, "disagree": 0}, "on_each_pair's_order": {"agree": 14, "disagree": 0, "too_close_to_tell": 1}, "mean_difference": 22.9, "mean_absolute_difference_as_percent_of_the_mean_size": 7.1, "mean_absolute_difference_in_changes_between_members_as_percent_of_their_mean_size": 12.4}}}, {"quantity": "the length of the bond that breaks, in Å", "methods_and_checks": ["Relaxed in PBE0-D3(BJ), in the DFT code. On 33 measured gas-phase bond lengths, PBE0-D3(BJ) is off by a mean of 0.009 Å (0.5%), and passes the marks that were set beforehand."], "members": [{"member": "TiCp(NH2)3 (Z = Cp)", "PBE0-D3(BJ)": 1.907}, {"member": "Ti(MeCp)(NH2)3 (Z = MeCp, methylcyclopentadienyl)", "PBE0-D3(BJ)": 1.906}, {"member": "Ti(C5Me5)(NH2)3 (Z = C5Me5, pentamethylcyclopentadienyl)", "PBE0-D3(BJ)": 1.91}, {"member": "TiCl(NH2)3 (Z = Cl)", "PBE0-D3(BJ)": 1.872}, {"member": "Ti(NH2)4 (Z = NH2, amido)", "PBE0-D3(BJ)": 1.893}, {"member": "Ti(NH2)3(NMe2) (Z = NMe2, dimethylamido)", "PBE0-D3(BJ)": 1.906}]}]}